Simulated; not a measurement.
{"formula": "Ca5Al2P6", "space_group": "Pbam", "property": "point defect", "of": {"defect": "S on P's site", "site": ["P", "4h", 0.1594, 0.1008, 0.5]}, "method": {"name": "DD-RSH-CAM supercell at one k-point, with the atoms held where r²SCAN left them after a search in PBEsol, and corrected for its size", "program": "VASP 6.6.1, with our DFT code for the band gap and the permittivities, and pydefect 0.10.1 for the correction", "known_error": "Seventeen donors' levels were 0.19 eV from measured ones on average, but the six deeper than 0.1 eV were 0.4 off and the worst 1.7."}, "notes": ["Charges from +1 to −1 were calculated, in a supercell of 78 atoms whose images lie 11.1 Å apart. There, at one mean-value k-point, away from Γ, VASP relaxed twelve defect structures with PBEsol, and then, with r²SCAN, the best at each charge that the defect held. A relaxation stops, often at its first step in the second functional, once it is predicted to gain under 4 meV more in the first or 8 meV in the second, and that gain is counted. One that runs out of steps may have up to 50 meV left. The size correction (after Kumagai and Oba) uses a static permittivity of 14.8 to 16.6 by axis. Of three sites it is on the one that is lowest at a charge of +1, by 0.35 and 1.03 eV in PBEsol. Its other charges were started only there, and on another site its levels may differ.", "VASP then ran DD-RSH-CAM on four of the defect's structures and on the perfect cell, with the atoms held. Those are the states that were stable in r²SCAN or might become so, and the hybrid hasn't tested any other charge. The valence-band top is the perfect cell's highest level, moved by r²SCAN's step from its k-point to the true top, and the gap of 1.3 eV is DD-RSH-CAM's by our DFT code. DD-RSH-CAM's share of exact exchange falls from 100% at short range to 12% at long range, which is the inverse of the crystal's electronic permittivity, and is half way between at 0.4 Å.", "Only the nearest neighbours are listed, so longer bonds may be left out."], "caution": "Some of these results are doubtful; see the notes after them.", "values": {"host_band_gap_eV": 1.29, "stable_charges": null, "transition_levels": [{"charges": "+1/-1", "above_valence_band_eV": null, "below_conduction_band_eV": null}]}, "structure": {"cell": {"a": 11.111, "b": 12.765, "c": 4.026}, "sites": [["Ca", "2a", 0, 0, 0], ["Ca", "4g", 0.0891, 0.2536, 0], ["Ca", "4g", 0.1782, 0.5101, 0], ["Al", "4h", 0.1707, 0.7115, 0.5], ["P", "4g", 0.1592, 0.8134, 0], ["P", "4h", 0.0139, 0.4121, 0.5], ["P", "4h", 0.1594, 0.1008, 0.5]], "relaxed_in": "r²SCAN", "starting_structure": "a calculated one from the Alexandria database"}, "ground_state": {"method": "r²SCAN", "program": "our DFT code", "energy_above_hull_meV_per_atom": 12, "magnetic_order": "none"}, "notes_on_the_results": {"notes": ["As the Fermi level rises through the gap, the defect's charge seems to go from +1 to −1. (+1/−1) isn't settled: at a charge of 0, the study in r²SCAN, with self-interaction taken out, traps its electron, and the hybrid binds it less than that study does, and by under 0.6 eV if at all, on a structure from that study. Whatever that state's energy, the charges +1 and −1 cross 0.96 eV above the valence-band top and 0.33 eV below the conduction-band bottom, so the donor level is at least that deep. The charge of −1 may not be stable at all, since the state at a charge of 0 may lie lower.", "Counting from the valence-band top, the study from r²SCAN's energies, in HSE06's gap of 1.2 eV, has (+1/0) at 0.78 eV; (0/−1) at 0.95 eV. That puts (+1/0) 0.41 eV and (0/−1) 0.24 eV below HSE06's conduction-band bottom. That study's energy at a charge of 0 isn't plain r²SCAN's, whose self-interaction tends to spread a carrier. The trapped electron's energy is taken from its orbital, as calculated in the same structure without that carrier. Not all of that study's levels are settled.", "At a charge of +1, it has 1 Al at 2.37 Å, where P had 1 Al at 2.36 Å. At a charge of −1, it has 1 Al at 2.37 Å, where P had 1 Al at 2.36 Å.", "With self-interaction taken out, the study in r²SCAN traps an electron 0.41 eV from the conduction-band bottom, at a charge of 0. Methods can differ by half an eV or more on such a carrier, even on one structure.", "These further numbers aren't settled. A state at a charge of 0 isn't counted, since a carrier is bound less than in r²SCAN with its self-interaction taken out. If it is counted, then by DD-RSH-CAM's own states, at +1, 0 and −1, the metastable (+1/0) lies 0.27 eV below the conduction-band bottom.", "The remaining notes are on the crystal's structure and ground state.", "At its size, the gap in r²SCAN is typically 20 to 40% too narrow, by our tests, and can be under half the real one."]}, "run_times": {"this_property": ["Our DFT code, r²SCAN DFPT permittivity and Born charges with their ground state (26 atoms, 48 k-points, 144-point k-mesh for the density and further k-points of its own for the field's response): 3.6 min on 16 vCPUs (AMD EPYC).", "Our DFT code, RPA@r²SCAN dielectric matrix at one q-point with its ground state (26 atoms, 2 k-points, 2,382 empty bands, 100 eV screening cutoff): 2.9 min on 16 vCPUs (AMD EPYC).", "Our DFT code, DD-RSH-CAM single point (26 atoms, 32 k-points): 4.1 min on 32 vCPUs (Intel Xeon).", "Our DFT code, DD-RSH-CAM's screened stand-in single point with band energies (26 atoms, 32 k-points, bands at 2 k-points): 2.7 min on 32 vCPUs (AMD EPYC).", "Our DFT code, r²SCAN single point (26 atoms, 20 k-points): 8 s on 4 vCPUs (AMD EPYC).", "Our DFT code, HSE06 single point with band energies (26 atoms, 32 k-points, bands at 2 k-points): 3.2 min on 32 vCPUs (AMD EPYC).", "Our DFT code, r²SCAN single point with band energies (26 atoms, 63 k-points, bands at 4 k-points): 7 s on 16 vCPUs (AMD EPYC).", "Our DFT code, r²SCAN DFPT Γ-point phonons, permittivity and Born charges with their ground state (26 atoms, 48 k-points, 144-point k-mesh for the density and further k-points of its own for the field's response): 5.3 min on 16 vCPUs (AMD EPYC).", "pydefect, finite-size charge corrections, 21 runs: 2 to 3 s each on 4 vCPUs, summing to 50 s.", "Its runs, timed or not, include those on the perfect crystal, and the semilocal search for the defect's structures."]}}